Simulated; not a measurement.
{"formula": "Na3Pa2ZrTe6", "space_group": "C2/m", "property": "magnetic ground state among collinear orders", "method": {"name": "r²SCAN+rVV10", "program": "dft", "known_error": "On compounds of Ce, Yb and the actinides in our tests, it told rightly whether a magnet has a net moment or is an antiferromagnet in 29 of 41, and gave moments to 30 of 43 that have no magnetic order. Its competing phases and elements may have used any of our builds. Put on one zero, their energies agreed within 0.13 meV per atom in nine of ten, but about one magnetic run in fifty ended in another state."}, "notes": ["The moments are spins alone, and a site's is that within a sphere whose radius is about 0.4 of its atom's shortest bond.", "A label such as Te1 counts that element's sites, in the structure's order.", "The values with spin–orbit coupling rest on a further run, with no atom moved and the spins started along c. All the others leave it out.", "Few compounds of Pa have been made, so a missing competing phase is likelier than usual.", "A partly filled 5f shell has several states in r²SCAN, and a calculation can end in one that is up to 0.1 eV per atom above the lowest, with another gap and another ranking of the magnetic orders. In our tests, r²SCAN's volumes for metals with moments on uranium, plutonium or americium ran from 6% too small to 15% too large.", "DFT can miss strong correlation in the 5f bands of protactinium, so the real states at the Fermi level may be quite different.", "r²SCAN+rVV10 can give a metal moments that are too large, or that the real one lacks, and can choose the wrong order."], "caution": "Some of these results are doubtful; see the notes after them.", "values": {"magnetic_order": "antiferromagnetic", "kind_of_order_is_decided_in_this_method": false, "net_moment_μB_per_formula_unit": 0.0, "site_moments_μB": {"Pa": [1.39, -1.39], "Zr": [0.83, -0.83], "Te1": [0.03, -0.03], "Te2": [0.03, -0.03]}, "with_spin_orbit": {"sizes_of_spin_moments_μB": {"Pa": 1.27, "Zr": 0.85}}, "without_it_on_the_same_k_points": {"sizes_of_spin_moments_μB": {"Pa": 1.39, "Zr": 0.83}}, "list_of_orders": [{"order": "the ground state's order (spins opposed in none of the Pa–Pa pairs at 4.13 Å, none of the Pa–Zr pairs at 4.29 Å and all at 8.07 Å)", "energy_meV_per_magnetic_atom": -3.5}, {"order": "parallel spins", "energy_meV_per_magnetic_atom": 0}, {"order": "spins opposed in none of the Pa–Pa pairs at 4.13 Å, all of the Pa–Zr pairs at 4.29 Å and half at 8.07 Å (0.3 μB on Zr)", "energy_meV_per_magnetic_atom": 60}, {"order": "spins opposed in all of the Pa–Pa pairs at 4.13 Å, none of the Pa–Zr pairs at 4.29 Å and half at 8.07 Å (0.3 μB on Zr)", "energy_meV_per_magnetic_atom": 86}]}, "structure": {"cell": {"a": 7.413, "b": 12.702, "c": 8.067, "beta": 107.54}, "sites": [["Na", "2a", 0, 0, 0], ["Na", "4g", 0, 0.328, 0], ["Pa", "4h", 0, 0.1624, 0.5], ["Zr", "2d", 0, 0.5, 0.5], ["Te", "4i", 0.2621, 0, 0.7433], ["Te", "8j", 0.2389, 0.3381, 0.737]], "relaxed_in": "r²SCAN+rVV10", "starting_structure": "a calculated one from the Alexandria database"}, "ground_state": {"method": "r²SCAN+rVV10", "program": "dft", "energy_above_hull_meV_per_atom": 38}, "notes_on_the_results": {"notes": ["By their coarse meshes of k-points, the list's energies can be several meV off.", "The moments on protactinium are the spins alone, without the orbital moment, which opposes the spin and is usually as large or larger. The real moments on protactinium, and their order, may be quite different, and in many such metals they vanish.", "The magnetic order is undecided, since the lowest states are too close to rank with confidence. One of them has a net moment of 5.0 μB per formula unit, and the values are for another. Spins are parallel out to 7.41 Å, and opposed in all of the Pa–Zr pairs at 8.07 Å and in all of the Pa–Pa pairs at 8.07 Å. The spins form alternating (001) layers, 7.7 Å apart.", "This is the lowest state found from 12 collinear starts. The list's distances and energies, per Pa or Zr atom, are from rougher runs with fewer k-points, on the structure relaxed from parallel spins. With the full k-points, and relaxed only where that promised a gain, this state lies 3.8 meV per Pa or Zr atom below parallel spins. Relaxing this order promised next to no gain, so its structure is the one to which the parallel start relaxed. The list leaves out further states, from +67 up."]}}